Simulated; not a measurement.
{"material": "amorphous Si₁O₁.₄₅N₀.₃₆ on GaN", "family": "amorphous insulators on GaN and silicon carbide", "design": {"channel": "GaN", "host": "Si", "guest": null, "share": 0.3, "nitrogen": 0.2}, "what": "one periodic stack of amorphous Si₁O₁.₄₅N₀.₃₆ and GaN(0001), with two interfaces", "formula": "Ga120H18N138O72Si45", "method": "Quenched from the melt with the learned potential PET-MAD, and partly relaxed in r²SCAN with the channel's inner planes held. The barriers use this stack's line-up, HSE06 edges for the channel, and dielectric-dependent PBE0 edges for the vibrating glass. The channel is two mirrored halves, whose backs are capped with hydrogen and face each other across a gap.", "check_against_measurements": {"summary": "Barriers for holes were compared with 18 photoemission values from three groups, mostly of simple oxides on GaN. A change of insulator within one group's values was 0.63 eV off, against 1.03 eV for predicting no change, but among the metal oxides alone it was hardly better than predicting no change. Barriers for electrons failed the same check (1.6 eV off, no better than no change), and oxynitrides, the interface's own dipole and the other properties are unchecked.", "properties": {"barrier for holes": {"bar": "missed, with an error in a change of 0.63 eV, where 0.5 was allowed and predicting no change gives 1.03", "least_change_taken_as_resolved": "0.65 eV"}}, "failed": {"barrier for electrons": "an error in a change of 1.63 eV, against a bar of 0.50 and 1.60 for predicting no change"}}, "known_limit": "Against 12 measured cases on GaN and SiC, ten of this method's conduction edges were within about 0.8 eV, as often high as low. MgO's was about 3 eV too low, and that of an oxide of Al and Ti 1.5 eV too high. So a change in the barrier for electrons between insulators was no better than predicting none.", "caveats": ["By our own rule, a cell is partly crystallised if its cations' strongest Bragg peak is over half a perfect crystal's. Glassy ones have 0.15 to 0.4 of it, and some lie between.", "The hybrid's gaps of these glasses can miss those of real films by about 2 eV either way. Silica's is 9.9 eV against a measured 8.9 (Afanas'ev and Stesmans, 2000), and MgO's barriers on GaN are 2.3 eV for holes and 0.1 for electrons, against a measured 1.2 and 2.8 (Supardan and colleagues, 2019)."], "against_photoemission": "This very pair wasn't compared. In the check's SiO₂ on GaN, the barrier for holes is within 0.1 eV of the median of 2 series of measurements (whose values span 1.2 eV). Nitrogen moves the valence edge, and this design may miss by another amount.", "quench_ps": 13.8, "partly_crystallised": false, "strongest_bragg_peak_of_the_cations": 0.3, "barriers_ev": {"electrons": 2.858, "holes": 1.388}, "r2scan_gap_at_one_k_point_ev": 0.704, "largest_force_left_ev_angstrom": 0.07, "structure_from_learned_potential": {"lattice_angstrom": [[9.567, 5.524, 0.0], [-9.567, 5.524, 0.0], [0.0, 0.0, 47.457]], "sites_fractional": [["Ga", 0.9887, 0.4994, 0.5917], ["Ga", 0.1589, 0.8263, 0.5861], ["Ga", 0.0062, 0.9996, 0.5926], ["Ga", 0.1664, 0.33, 0.5901], ["Ga", 0.329, 0.6613, 0.5943], ["Ga", 0.3323, 0.166, 0.5864], ["Ga", 0.5026, 0.505, 0.5899], ["Ga", 0.6671, 0.8472, 0.5981], ["Ga", 0.4936, 0.9958, 0.5905], ["Ga", 0.6613, 0.3304, 0.5851], ["Ga", 0.8337, 0.6749, 0.5945], ["Ga", 0.8399, 0.1831, 0.5903], ["N", 0.1673, 0.6636, 0.5778], ["N", 0.3276, 0.9962, 0.5769], ["N", 0.1656, 0.1642, 0.5757], ["N", 0.3328, 0.4995, 0.5785], ["N", 0.496, 0.8286, 0.5795], ["N", 0.4962, 0.3342, 0.5752], ["N", 0.6669, 0.6778, 0.5798], ["N", 0.8378, 0.0082, 0.5816], ["N", 0.663, 0.1615, 0.5766], ["N", 0.8241, 0.5025, 0.5769], ["N", 0.9964, 0.8315, 0.5767], ["N", 0.008, 0.3427, 0.5764], ["Ga", 0.1676, 0.6649, 0.5364], ["Ga", 0.3334, 0.9995, 0.5354], ["Ga", 0.1654, 0.166, 0.5355], ["Ga", 0.3331, 0.5003, 0.537], ["Ga", 0.5, 0.8311, 0.5379], ["Ga", 0.4994, 0.3344, 0.5348], ["Ga", 0.6678, 0.6696, 0.538], ["Ga", 0.8331, 0.9998, 0.5382], ["Ga", 0.6664, 0.1649, 0.5356], ["Ga", 0.8336, 0.5024, 0.5362], ["Ga", 0.9982, 0.8328, 0.5359], ["Ga", 0.0014, 0.3348, 0.536], ["N", 0.0, 0.5, 0.523], ["N", 0.1667, 0.8333, 0.523], ["N", 0.0, 0.0, 0.523], ["N", 0.1667, 0.3333, 0.523], ["N", 0.3333, 0.6667, 0.523], ["N", 0.3333, 0.1667, 0.523], ["N", 0.5, 0.5, 0.523], ["N", 0.6667, 0.8333, 0.523], ["N", 0.5, 0.0, 0.523], ["N", 0.6667, 0.3333, 0.523], ["N", 0.8333, 0.6667, 0.523], ["N", 0.8333, 0.1667, 0.523], ["Ga", 0.0, 0.5, 0.4818], ["Ga", 0.1667, 0.8333, 0.4818], ["Ga", 0.0, 0.0, 0.4818], ["Ga", 0.1667, 0.3333, 0.4818], ["Ga", 0.3333, 0.6667, 0.4818], ["Ga", 0.3333, 0.1667, 0.4818], ["Ga", 0.5, 0.5, 0.4818], ["Ga", 0.6667, 0.8333, 0.4818], ["Ga", 0.5, 0.0, 0.4818], ["Ga", 0.6667, 0.3333, 0.4818], ["Ga", 0.8333, 0.6667, 0.4818], ["Ga", 0.8333, 0.1667, 0.4818], ["N", 0.1667, 0.6667, 0.4683], ["N", 0.3333, 1.0, 0.4683], ["N", 0.1667, 0.1667, 0.4683], ["N", 0.3333, 0.5, 0.4683], ["N", 0.5, 0.8333, 0.4683], ["N", 0.5, 0.3333, 0.4683], ["N", 0.6667, 0.6667, 0.4683], ["N", 0.8333, 1.0, 0.4683], ["N", 0.6667, 0.1667, 0.4683], ["N", 0.8333, 0.5, 0.4683], ["N", 0.0, 0.8333, 0.4683], ["N", 1.0, 0.3333, 0.4683], ["Ga", 0.1667, 0.6667, 0.427], ["Ga", 0.3333, 1.0, 0.427], ["Ga", 0.1667, 0.1667, 0.427], ["Ga", 0.3333, 0.5, 0.427], ["Ga", 0.5, 0.8333, 0.427], ["Ga", 0.5, 0.3333, 0.427], ["Ga", 0.6667, 0.6667, 0.427], ["Ga", 0.8333, 1.0, 0.427], ["Ga", 0.6667, 0.1667, 0.427], ["Ga", 0.8333, 0.5, 0.427], ["Ga", 0.0, 0.8333, 0.427], ["Ga", 1.0, 0.3333, 0.427], ["N", 0.0, 0.5, 0.4136], ["N", 0.1667, 0.8333, 0.4136], ["N", 0.0, 0.0, 0.4136], ["N", 0.1667, 0.3333, 0.4136], ["N", 0.3333, 0.6667, 0.4136], ["N", 0.3333, 0.1667, 0.4136], ["N", 0.5, 0.5, 0.4136], ["N", 0.6667, 0.8333, 0.4136], ["N", 0.5, 0.0, 0.4136], ["N", 0.6667, 0.3333, 0.4136], ["N", 0.8333, 0.6667, 0.4136], ["N", 0.8333, 0.1667, 0.4136], ["Ga", 0.0, 0.5, 0.3723], ["Ga", 0.1667, 0.8333, 0.3723], ["Ga", 0.0, 0.0, 0.3723], ["Ga", 0.1667, 0.3333, 0.3723], ["Ga", 0.3333, 0.6667, 0.3723], ["Ga", 0.3333, 0.1667, 0.3723], ["Ga", 0.5, 0.5, 0.3723], ["Ga", 0.6667, 0.8333, 0.3723], ["Ga", 0.5, 0.0, 0.3723], ["Ga", 0.6667, 0.3333, 0.3723], ["Ga", 0.8333, 0.6667, 0.3723], ["Ga", 0.8333, 0.1667, 0.3723], ["N", 0.1667, 0.6667, 0.3588], ["N", 0.3333, 1.0, 0.3588], ["N", 0.1667, 0.1667, 0.3588], ["N", 0.3333, 0.5, 0.3588], ["N", 0.5, 0.8333, 0.3588], ["N", 0.5, 0.3333, 0.3588], ["N", 0.6667, 0.6667, 0.3588], ["N", 0.8333, 1.0, 0.3588], ["N", 0.6667, 0.1667, 0.3588], ["N", 0.8333, 0.5, 0.3588], ["N", 0.0, 0.8333, 0.3588], ["N", 1.0, 0.3333, 0.3588], ["H", 0.3333, 1.0, 0.3373], ["H", 0.1667, 0.1667, 0.3373], ["H", 0.3333, 0.5, 0.3373], ["H", 0.5, 0.8333, 0.3373], ["H", 0.6667, 0.6667, 0.3373], ["H", 0.6667, 0.1667, 0.3373], ["H", 0.8333, 0.5, 0.3373], ["H", 0.0, 0.8333, 0.3373], ["H", 1.0, 0.3333, 0.3373], ["Ga", 0.0066, 0.4933, 0.9971], ["Ga", 0.1722, 0.8357, 0.0018], ["Ga", 0.0059, 0.9987, 0.0038], ["Ga", 0.1839, 0.3326, 0.9962], ["Ga", 0.3206, 0.6542, 0.0006], ["Ga", 0.3412, 0.1672, 0.9995], ["Ga", 0.5172, 0.4975, 0.9957], ["Ga", 0.6669, 0.8257, 0.0019], ["Ga", 0.499, 0.9973, 0.0005], ["Ga", 0.6873, 0.337, 0.0003], ["Ga", 0.8452, 0.6691, 0.9994], ["Ga", 0.8307, 0.1557, 0.0017], ["N", 0.1639, 0.6654, 0.0148], ["N", 0.3391, 0.0023, 0.0152], ["N", 0.1749, 0.1687, 0.0137], ["N", 0.3475, 0.5004, 0.0121], ["N", 0.4969, 0.8253, 0.0117], ["N", 0.5135, 0.3337, 0.012], ["N", 0.6739, 0.6639, 0.0126], ["N", 0.8314, 0.9926, 0.0152], ["N", 0.6684, 0.1631, 0.014], ["N", 0.8449, 0.5039, 0.0137], ["N", 0.0053, 0.8328, 0.0161], ["N", 0.0076, 0.3255, 0.0109], ["Ga", 0.1655, 0.6665, 0.0551], ["Ga", 0.3335, 0.0006, 0.0553], ["Ga", 0.1686, 0.1683, 0.0546], ["Ga", 0.3358, 0.4997, 0.0536], ["Ga", 0.499, 0.8321, 0.0543], ["Ga", 0.5018, 0.3338, 0.0538], ["Ga", 0.6674, 0.6651, 0.0542], ["Ga", 0.8331, 0.9991, 0.0558], ["Ga", 0.6664, 0.1665, 0.055], ["Ga", 0.8356, 0.5013, 0.0545], ["Ga", 0.0004, 0.8325, 0.0557], ["Ga", 0.0024, 0.3334, 0.0534], ["N", 0.0, 0.5, 0.0682], ["N", 0.1667, 0.8333, 0.0682], ["N", 0.0, 0.0, 0.0682], ["N", 0.1667, 0.3333, 0.0682], ["N", 0.3333, 0.6667, 0.0682], ["N", 0.3333, 0.1667, 0.0682], ["N", 0.5, 0.5, 0.0682], ["N", 0.6667, 0.8333, 0.0682], ["N", 0.5, 0.0, 0.0682], ["N", 0.6667, 0.3333, 0.0682], ["N", 0.8333, 0.6667, 0.0682], ["N", 0.8333, 0.1667, 0.0682], ["Ga", 0.0, 0.5, 0.1095], ["Ga", 0.1667, 0.8333, 0.1095], ["Ga", 0.0, 0.0, 0.1095], ["Ga", 0.1667, 0.3333, 0.1095], ["Ga", 0.3333, 0.6667, 0.1095], ["Ga", 0.3333, 0.1667, 0.1095], ["Ga", 0.5, 0.5, 0.1095], ["Ga", 0.6667, 0.8333, 0.1095], ["Ga", 0.5, 0.0, 0.1095], ["Ga", 0.6667, 0.3333, 0.1095], ["Ga", 0.8333, 0.6667, 0.1095], ["Ga", 0.8333, 0.1667, 0.1095], ["N", 0.1667, 0.6667, 0.1229], ["N", 0.3333, 1.0, 0.1229], ["N", 0.1667, 0.1667, 0.1229], ["N", 0.3333, 0.5, 0.1229], ["N", 0.5, 0.8333, 0.1229], ["N", 0.5, 0.3333, 0.1229], ["N", 0.6667, 0.6667, 0.1229], ["N", 0.8333, 1.0, 0.1229], ["N", 0.6667, 0.1667, 0.1229], ["N", 0.8333, 0.5, 0.1229], ["N", 0.0, 0.8333, 0.1229], ["N", 1.0, 0.3333, 0.1229], ["Ga", 0.1667, 0.6667, 0.1642], ["Ga", 0.3333, 1.0, 0.1642], ["Ga", 0.1667, 0.1667, 0.1642], ["Ga", 0.3333, 0.5, 0.1642], ["Ga", 0.5, 0.8333, 0.1642], ["Ga", 0.5, 0.3333, 0.1642], ["Ga", 0.6667, 0.6667, 0.1642], ["Ga", 0.8333, 1.0, 0.1642], ["Ga", 0.6667, 0.1667, 0.1642], ["Ga", 0.8333, 0.5, 0.1642], ["Ga", 0.0, 0.8333, 0.1642], ["Ga", 1.0, 0.3333, 0.1642], ["N", 0.0, 0.5, 0.1777], ["N", 0.1667, 0.8333, 0.1777], ["N", 0.0, 0.0, 0.1777], ["N", 0.1667, 0.3333, 0.1777], ["N", 0.3333, 0.6667, 0.1777], ["N", 0.3333, 0.1667, 0.1777], ["N", 0.5, 0.5, 0.1777], ["N", 0.6667, 0.8333, 0.1777], ["N", 0.5, 0.0, 0.1777], ["N", 0.6667, 0.3333, 0.1777], ["N", 0.8333, 0.6667, 0.1777], ["N", 0.8333, 0.1667, 0.1777], ["Ga", 0.0, 0.5, 0.2189], ["Ga", 0.1667, 0.8333, 0.2189], ["Ga", 0.0, 0.0, 0.2189], ["Ga", 0.1667, 0.3333, 0.2189], ["Ga", 0.3333, 0.6667, 0.2189], ["Ga", 0.3333, 0.1667, 0.2189], ["Ga", 0.5, 0.5, 0.2189], ["Ga", 0.6667, 0.8333, 0.2189], ["Ga", 0.5, 0.0, 0.2189], ["Ga", 0.6667, 0.3333, 0.2189], ["Ga", 0.8333, 0.6667, 0.2189], ["Ga", 0.8333, 0.1667, 0.2189], ["N", 0.1667, 0.6667, 0.2324], ["N", 0.3333, 1.0, 0.2324], ["N", 0.1667, 0.1667, 0.2324], ["N", 0.3333, 0.5, 0.2324], ["N", 0.5, 0.8333, 0.2324], ["N", 0.5, 0.3333, 0.2324], ["N", 0.6667, 0.6667, 0.2324], ["N", 0.8333, 1.0, 0.2324], ["N", 0.6667, 0.1667, 0.2324], ["N", 0.8333, 0.5, 0.2324], ["N", 0.0, 0.8333, 0.2324], ["N", 1.0, 0.3333, 0.2324], ["H", 0.3333, 1.0, 0.2539], ["H", 0.1667, 0.1667, 0.2539], ["H", 0.3333, 0.5, 0.2539], ["H", 0.5, 0.8333, 0.2539], ["H", 0.6667, 0.6667, 0.2539], ["H", 0.6667, 0.1667, 0.2539], ["H", 0.8333, 0.5, 0.2539], ["H", 0.0, 0.8333, 0.2539], ["H", 1.0, 0.3333, 0.2539], ["Si", 0.5675, 0.7523, 0.932], ["Si", 0.5006, 0.3365, 0.6393], ["O", 0.2166, 0.8277, 0.8752], ["O", 0.5376, 0.3458, 0.6727], ["O", 0.7813, 0.9983, 0.7094], ["Si", 0.0215, 0.8456, 0.9528], ["Si", 0.3486, 0.3845, 0.8442], ["Si", 0.8441, 0.979, 0.9504], ["O", 0.696, 0.9591, 0.7613], ["Si", 0.1365, 0.7101, 0.8521], ["Si", 0.341, 0.5391, 0.7944], ["O", 0.6865, 0.1877, 0.9256], ["Si", 0.645, 0.4163, 0.835], ["Si", 0.7533, 0.3022, 0.6436], ["O", 0.9877, 0.6224, 0.62], ["O", 0.187, 0.2062, 0.7664], ["O", 0.3809, 0.5182, 0.8632], ["O", 0.9291, 0.9398, 0.6766], ["O", 0.8122, 0.2049, 0.7847], ["O", 0.1804, 0.162, 0.9171], ["N", 0.9281, 0.4988, 0.7949], ["Si", 0.6769, 0.8814, 0.7319], ["Si", 0.1684, 0.0796, 0.8541], ["Si", 0.9412, 0.041, 0.7024], ["Si", 0.1052, 0.6252, 0.7921], ["O", 0.2389, 0.4379, 0.6751], ["O", 0.6913, 0.1548, 0.6588], ["O", 0.3027, 0.6262, 0.6327], ["Si", 0.2591, 0.5103, 0.9453], ["O", 0.3378, 0.0099, 0.9156], ["Si", 0.6073, 0.9535, 0.88], ["O", 0.7726, 0.8585, 0.8216], ["Si", 0.1966, 0.9378, 0.8044], ["N", 0.4613, 0.6785, 0.8139], ["O", 0.9755, 0.2942, 0.9317], ["N", 0.1506, 0.7668, 0.8154], ["O", 0.903, 0.6914, 0.9625], ["O", 0.4956, 0.0095, 0.8752], ["Si", 0.1866, 0.163, 0.6405], ["N", 0.2613, 0.366, 0.9574], ["Si", 0.8451, 0.5091, 0.8845], ["O", 0.1993, 0.5519, 0.7921], ["O", 0.1789, 0.5507, 0.9693], ["O", 0.5126, 0.8225, 0.7242], ["O", 0.5182, 0.479, 0.6279], ["Si", 0.3414, 0.3322, 0.7541], ["Si", 0.9744, 0.6011, 0.6541], ["O", 0.9326, 0.449, 0.9004], ["O", 0.6197, 0.3017, 0.6252], ["Si", 0.0758, 0.0478, 0.7604], ["O", 0.9729, 0.6251, 0.8629], ["Si", 0.3124, 0.2656, 0.9382], ["N", 0.762, 0.0683, 0.8697], ["O", 0.1489, 0.9365, 0.7667], ["O", 0.9616, 0.1265, 0.8303], ["Si", 0.3964, 0.8317, 0.7045], ["O", 0.9446, 0.9881, 0.7812], ["O", 0.0246, 0.0162, 0.7283], ["Si", 0.3331, 0.0086, 0.9498], ["O", 0.0796, 0.5507, 0.6645], ["O", 0.3113, 0.6846, 0.6892], ["O", 0.3734, 0.4901, 0.7644], ["O", 0.6158, 0.9706, 0.8107], ["O", 0.6893, 0.8264, 0.9582], ["Si", 0.9563, 0.8616, 0.6503], ["O", 0.4869, 0.3698, 0.8408], ["O", 0.0328, 0.2091, 0.6975], ["O", 0.2962, 0.4023, 0.8137], ["N", 0.1811, 0.8744, 0.9629], ["Si", 0.6061, 0.5088, 0.9263], ["O", 0.7263, 0.4068, 0.8618], ["N", 0.4754, 0.9946, 0.961], ["O", 0.028, 0.2968, 0.876], ["Si", 0.6665, 0.0558, 0.7815], ["Si", 0.393, 0.6584, 0.8491], ["O", 0.4163, 0.654, 0.9468], ["O", 0.555, 0.0975, 0.7694], ["O", 0.3584, 0.0653, 0.802], ["Si", 0.2032, 0.3013, 0.6933], ["O", 0.8898, 0.0079, 0.9176], ["Si", 0.1374, 0.8116, 0.7409], ["N", 0.0788, 0.9965, 0.6296], ["Si", 0.0382, 0.0183, 0.9087], ["Si", 0.4929, 0.1925, 0.783], ["O", 0.4522, 0.3714, 0.9182], ["Si", 0.7831, 0.5185, 0.7918], ["Si", 0.8317, 0.3264, 0.8062], ["O", 0.3498, 0.2037, 0.6278], ["O", 0.7385, 0.7762, 0.7354], ["Si", 0.5704, 0.9917, 0.6501], ["N", 0.8107, 0.4545, 0.6625], ["O", 0.2763, 0.8622, 0.7208], ["O", 0.7866, 0.6024, 0.7646], ["O", 0.8318, 0.3617, 0.9687], ["N", 0.349, 0.1652, 0.9597], ["N", 0.0953, 0.9877, 0.8229], ["N", 0.9756, 0.9686, 0.9652], ["Si", 0.6099, 0.0297, 0.94], ["O", 0.607, 0.6516, 0.9148], ["O", 0.999, 0.7513, 0.665], ["Si", 0.8273, 0.2538, 0.9452], ["O", 0.2321, 0.6333, 0.8508], ["O", 0.1974, 0.4987, 0.9131], ["O", 0.6461, 0.9162, 0.6339], ["O", 0.1321, 0.6938, 0.7609], ["O", 0.4856, 0.9423, 0.68], ["O", 0.1453, 0.2707, 0.6268], ["Si", 0.6124, 0.8339, 0.8251], ["Si", 0.935, 0.9839, 0.8158], ["N", 0.6645, 0.3286, 0.8041], ["N", 0.7237, 0.5609, 0.7092], ["Si", 0.8993, 0.1886, 0.8548], ["O", 0.3082, 0.0753, 0.8622], ["O", 0.3013, 0.3341, 0.7204], ["O", 0.4635, 0.9997, 0.6279], ["O", 0.7345, 0.5704, 0.8195], ["O", 0.2285, 0.1947, 0.6732], ["N", 0.5856, 0.9007, 0.9162], ["O", 0.6095, 0.5083, 0.9607], ["O", 0.8643, 0.3185, 0.62], ["O", 0.983, 0.7597, 0.7282], ["O", 0.8293, 0.7683, 0.6283], ["O", 0.0296, 0.8735, 0.9189], ["Si", 0.8084, 0.6763, 0.7336], ["O", 0.7444, 0.5244, 0.9083], ["Si", 0.0384, 0.3869, 0.9032], ["N", 0.5417, 0.8065, 0.8587], ["Si", 0.2381, 0.5755, 0.6638], ["Si", 0.6923, 0.4586, 0.6843], ["O", 0.2235, 0.2431, 0.8555], ["O", 0.8824, 0.3069, 0.836], ["Si", 0.344, 0.9815, 0.8829], ["N", 0.4604, 0.29, 0.7625], ["N", 0.7777, 0.0884, 0.9608], ["O", 0.0367, 0.0048, 0.8749]]}, "structure_after_r2scan": {"lattice_angstrom": [[9.567, 5.524, 0.0], [-9.567, 5.524, 0.0], [0.0, 0.0, 47.457]], "sites_fractional": [["Ga", 0.9887, 0.5005, 0.5918], ["Ga", 0.1591, 0.8271, 0.5868], ["Ga", 0.0057, 0.999, 0.5928], ["Ga", 0.1654, 0.3292, 0.5903], ["Ga", 0.3281, 0.661, 0.5944], ["Ga", 0.3321, 0.1661, 0.5866], ["Ga", 0.5023, 0.5048, 0.5903], ["Ga", 0.6662, 0.8474, 0.5983], ["Ga", 0.4935, 0.9957, 0.5906], ["Ga", 0.6613, 0.3301, 0.5855], ["Ga", 0.8329, 0.6753, 0.5944], ["Ga", 0.8391, 0.1829, 0.5908], ["N", 0.1669, 0.6641, 0.5778], ["N", 0.3276, 0.9966, 0.5769], ["N", 0.1654, 0.1637, 0.5758], ["N", 0.3322, 0.4989, 0.5787], ["N", 0.4954, 0.8284, 0.5796], ["N", 0.4964, 0.3341, 0.5754], ["N", 0.666, 0.6773, 0.5798], ["N", 0.8374, 0.0082, 0.5818], ["N", 0.6631, 0.1618, 0.5767], ["N", 0.8238, 0.5022, 0.577], ["N", 0.9962, 0.8313, 0.5767], ["N", 0.0071, 0.3425, 0.5767], ["Ga", 0.1677, 0.6653, 0.5365], ["Ga", 0.3332, 0.9994, 0.5355], ["Ga", 0.1654, 0.166, 0.5356], ["Ga", 0.3331, 0.5002, 0.5372], ["Ga", 0.4998, 0.8311, 0.538], ["Ga", 0.4995, 0.3345, 0.535], ["Ga", 0.6675, 0.6695, 0.5381], ["Ga", 0.833, 0.0, 0.5383], ["Ga", 0.6664, 0.1649, 0.5357], ["Ga", 0.8334, 0.5023, 0.5363], ["Ga", 0.9983, 0.8328, 0.536], ["Ga", 0.0014, 0.335, 0.5362], ["N", 0.0, 0.5, 0.523], ["N", 0.1667, 0.8333, 0.523], ["N", 0.0, 0.0, 0.523], ["N", 0.1667, 0.3333, 0.523], ["N", 0.3333, 0.6667, 0.523], ["N", 0.3333, 0.1667, 0.523], ["N", 0.5, 0.5, 0.523], ["N", 0.6667, 0.8333, 0.523], ["N", 0.5, 0.0, 0.523], ["N", 0.6667, 0.3333, 0.523], ["N", 0.8333, 0.6667, 0.523], ["N", 0.8333, 0.1667, 0.523], ["Ga", 0.0, 0.5, 0.4818], ["Ga", 0.1667, 0.8333, 0.4818], ["Ga", 0.0, 0.0, 0.4818], ["Ga", 0.1667, 0.3333, 0.4818], ["Ga", 0.3333, 0.6667, 0.4818], ["Ga", 0.3333, 0.1667, 0.4818], ["Ga", 0.5, 0.5, 0.4818], ["Ga", 0.6667, 0.8333, 0.4818], ["Ga", 0.5, 0.0, 0.4818], ["Ga", 0.6667, 0.3333, 0.4818], ["Ga", 0.8333, 0.6667, 0.4818], ["Ga", 0.8333, 0.1667, 0.4818], ["N", 0.1667, 0.6667, 0.4683], ["N", 0.3333, 1.0, 0.4683], ["N", 0.1667, 0.1667, 0.4683], ["N", 0.3333, 0.5, 0.4683], ["N", 0.5, 0.8333, 0.4683], ["N", 0.5, 0.3333, 0.4683], ["N", 0.6667, 0.6667, 0.4683], ["N", 0.8333, 1.0, 0.4683], ["N", 0.6667, 0.1667, 0.4683], ["N", 0.8333, 0.5, 0.4683], ["N", 0.0, 0.8333, 0.4683], ["N", 1.0, 0.3333, 0.4683], ["Ga", 0.1667, 0.6667, 0.427], ["Ga", 0.3333, 1.0, 0.427], ["Ga", 0.1667, 0.1667, 0.427], ["Ga", 0.3333, 0.5, 0.427], ["Ga", 0.5, 0.8333, 0.427], ["Ga", 0.5, 0.3333, 0.427], ["Ga", 0.6667, 0.6667, 0.427], ["Ga", 0.8333, 1.0, 0.427], ["Ga", 0.6667, 0.1667, 0.427], ["Ga", 0.8333, 0.5, 0.427], ["Ga", 0.0, 0.8333, 0.427], ["Ga", 1.0, 0.3333, 0.427], ["N", 0.0, 0.5, 0.4136], ["N", 0.1667, 0.8333, 0.4136], ["N", 0.0, 0.0, 0.4136], ["N", 0.1667, 0.3333, 0.4136], ["N", 0.3333, 0.6667, 0.4136], ["N", 0.3333, 0.1667, 0.4136], ["N", 0.5, 0.5, 0.4136], ["N", 0.6667, 0.8333, 0.4136], ["N", 0.5, 0.0, 0.4136], ["N", 0.6667, 0.3333, 0.4136], ["N", 0.8333, 0.6667, 0.4136], ["N", 0.8333, 0.1667, 0.4136], ["Ga", 0.0, 0.5, 0.3723], ["Ga", 0.1667, 0.8333, 0.3723], ["Ga", 0.0, 0.0, 0.3723], ["Ga", 0.1667, 0.3333, 0.3723], ["Ga", 0.3333, 0.6667, 0.3723], ["Ga", 0.3333, 0.1667, 0.3723], ["Ga", 0.5, 0.5, 0.3723], ["Ga", 0.6667, 0.8333, 0.3723], ["Ga", 0.5, 0.0, 0.3723], ["Ga", 0.6667, 0.3333, 0.3723], ["Ga", 0.8333, 0.6667, 0.3723], ["Ga", 0.8333, 0.1667, 0.3723], ["N", 0.1667, 0.6667, 0.3588], ["N", 0.3333, 1.0, 0.3588], ["N", 0.1667, 0.1667, 0.3588], ["N", 0.3333, 0.5, 0.3588], ["N", 0.5, 0.8333, 0.3588], ["N", 0.5, 0.3333, 0.3588], ["N", 0.6667, 0.6667, 0.3588], ["N", 0.8333, 1.0, 0.3588], ["N", 0.6667, 0.1667, 0.3588], ["N", 0.8333, 0.5, 0.3588], ["N", 0.0, 0.8333, 0.3588], ["N", 1.0, 0.3333, 0.3588], ["H", 0.3333, 1.0, 0.3373], ["H", 0.1667, 0.1667, 0.3373], ["H", 0.3333, 0.5, 0.3373], ["H", 0.5, 0.8333, 0.3373], ["H", 0.6667, 0.6667, 0.3373], ["H", 0.6667, 0.1667, 0.3373], ["H", 0.8333, 0.5, 0.3373], ["H", 0.0, 0.8333, 0.3373], ["H", 1.0, 0.3333, 0.3373], ["Ga", 0.0065, 0.4962, 0.9975], ["Ga", 0.1692, 0.8377, 0.0016], ["Ga", 0.0018, 0.9991, 0.0034], ["Ga", 0.1798, 0.3333, 0.9961], ["Ga", 0.3189, 0.6557, 0.0005], ["Ga", 0.3387, 0.1691, 0.9993], ["Ga", 0.5147, 0.4989, 0.9959], ["Ga", 0.6642, 0.8264, 0.0018], ["Ga", 0.4954, 0.9985, 0.0005], ["Ga", 0.6853, 0.338, 0.9999], ["Ga", 0.8432, 0.6695, 0.9997], ["Ga", 0.8267, 0.1566, 0.0015], ["N", 0.1638, 0.6684, 0.0149], ["N", 0.3363, 0.0039, 0.0152], ["N", 0.1717, 0.1693, 0.0135], ["N", 0.3445, 0.5011, 0.0119], ["N", 0.4952, 0.8268, 0.0117], ["N", 0.5118, 0.3351, 0.012], ["N", 0.6721, 0.6652, 0.0127], ["N", 0.8284, 0.994, 0.0151], ["N", 0.6654, 0.1636, 0.014], ["N", 0.8439, 0.5047, 0.0138], ["N", 0.0029, 0.8342, 0.0161], ["N", 0.004, 0.3262, 0.0109], ["Ga", 0.1656, 0.6671, 0.0551], ["Ga", 0.3332, 0.0008, 0.0552], ["Ga", 0.1681, 0.1682, 0.0544], ["Ga", 0.3354, 0.4998, 0.0535], ["Ga", 0.4986, 0.8323, 0.0542], ["Ga", 0.5018, 0.3339, 0.0536], ["Ga", 0.6672, 0.6654, 0.0542], ["Ga", 0.8327, 0.9993, 0.0557], ["Ga", 0.6659, 0.1666, 0.0549], ["Ga", 0.8355, 0.5013, 0.0545], ["Ga", 0.0003, 0.8327, 0.0557], ["Ga", 0.0018, 0.3331, 0.0534], ["N", 0.0, 0.5, 0.0682], ["N", 0.1667, 0.8333, 0.0682], ["N", 0.0, 0.0, 0.0682], ["N", 0.1667, 0.3333, 0.0682], ["N", 0.3333, 0.6667, 0.0682], ["N", 0.3333, 0.1667, 0.0682], ["N", 0.5, 0.5, 0.0682], ["N", 0.6667, 0.8333, 0.0682], ["N", 0.5, 0.0, 0.0682], ["N", 0.6667, 0.3333, 0.0682], ["N", 0.8333, 0.6667, 0.0682], ["N", 0.8333, 0.1667, 0.0682], ["Ga", 0.0, 0.5, 0.1095], ["Ga", 0.1667, 0.8333, 0.1095], ["Ga", 0.0, 0.0, 0.1095], ["Ga", 0.1667, 0.3333, 0.1095], ["Ga", 0.3333, 0.6667, 0.1095], ["Ga", 0.3333, 0.1667, 0.1095], ["Ga", 0.5, 0.5, 0.1095], ["Ga", 0.6667, 0.8333, 0.1095], ["Ga", 0.5, 0.0, 0.1095], ["Ga", 0.6667, 0.3333, 0.1095], ["Ga", 0.8333, 0.6667, 0.1095], ["Ga", 0.8333, 0.1667, 0.1095], ["N", 0.1667, 0.6667, 0.1229], ["N", 0.3333, 1.0, 0.1229], ["N", 0.1667, 0.1667, 0.1229], ["N", 0.3333, 0.5, 0.1229], ["N", 0.5, 0.8333, 0.1229], ["N", 0.5, 0.3333, 0.1229], ["N", 0.6667, 0.6667, 0.1229], ["N", 0.8333, 1.0, 0.1229], ["N", 0.6667, 0.1667, 0.1229], ["N", 0.8333, 0.5, 0.1229], ["N", 0.0, 0.8333, 0.1229], ["N", 1.0, 0.3333, 0.1229], ["Ga", 0.1667, 0.6667, 0.1642], ["Ga", 0.3333, 1.0, 0.1642], ["Ga", 0.1667, 0.1667, 0.1642], ["Ga", 0.3333, 0.5, 0.1642], ["Ga", 0.5, 0.8333, 0.1642], ["Ga", 0.5, 0.3333, 0.1642], ["Ga", 0.6667, 0.6667, 0.1642], ["Ga", 0.8333, 1.0, 0.1642], ["Ga", 0.6667, 0.1667, 0.1642], ["Ga", 0.8333, 0.5, 0.1642], ["Ga", 0.0, 0.8333, 0.1642], ["Ga", 1.0, 0.3333, 0.1642], ["N", 0.0, 0.5, 0.1777], ["N", 0.1667, 0.8333, 0.1777], ["N", 0.0, 0.0, 0.1777], ["N", 0.1667, 0.3333, 0.1777], ["N", 0.3333, 0.6667, 0.1777], ["N", 0.3333, 0.1667, 0.1777], ["N", 0.5, 0.5, 0.1777], ["N", 0.6667, 0.8333, 0.1777], ["N", 0.5, 0.0, 0.1777], ["N", 0.6667, 0.3333, 0.1777], ["N", 0.8333, 0.6667, 0.1777], ["N", 0.8333, 0.1667, 0.1777], ["Ga", 0.0, 0.5, 0.2189], ["Ga", 0.1667, 0.8333, 0.2189], ["Ga", 0.0, 0.0, 0.2189], ["Ga", 0.1667, 0.3333, 0.2189], ["Ga", 0.3333, 0.6667, 0.2189], ["Ga", 0.3333, 0.1667, 0.2189], ["Ga", 0.5, 0.5, 0.2189], ["Ga", 0.6667, 0.8333, 0.2189], ["Ga", 0.5, 0.0, 0.2189], ["Ga", 0.6667, 0.3333, 0.2189], ["Ga", 0.8333, 0.6667, 0.2189], ["Ga", 0.8333, 0.1667, 0.2189], ["N", 0.1667, 0.6667, 0.2324], ["N", 0.3333, 1.0, 0.2324], ["N", 0.1667, 0.1667, 0.2324], ["N", 0.3333, 0.5, 0.2324], ["N", 0.5, 0.8333, 0.2324], ["N", 0.5, 0.3333, 0.2324], ["N", 0.6667, 0.6667, 0.2324], ["N", 0.8333, 1.0, 0.2324], ["N", 0.6667, 0.1667, 0.2324], ["N", 0.8333, 0.5, 0.2324], ["N", 0.0, 0.8333, 0.2324], ["N", 1.0, 0.3333, 0.2324], ["H", 0.3333, 1.0, 0.2539], ["H", 0.1667, 0.1667, 0.2539], ["H", 0.3333, 0.5, 0.2539], ["H", 0.5, 0.8333, 0.2539], ["H", 0.6667, 0.6667, 0.2539], ["H", 0.6667, 0.1667, 0.2539], ["H", 0.8333, 0.5, 0.2539], ["H", 0.0, 0.8333, 0.2539], ["H", 1.0, 0.3333, 0.2539], ["Si", 0.5546, 0.7518, 0.9318], ["Si", 0.4992, 0.3352, 0.6396], ["O", 0.2043, 0.8302, 0.8748], ["O", 0.5349, 0.3438, 0.6729], ["O", 0.7725, 0.0001, 0.7076], ["Si", 0.0121, 0.844, 0.9524], ["Si", 0.3344, 0.3873, 0.8435], ["Si", 0.8328, 0.977, 0.9499], ["O", 0.6922, 0.9702, 0.7597], ["Si", 0.1241, 0.7138, 0.8514], ["Si", 0.3262, 0.541, 0.7936], ["O", 0.6737, 0.1862, 0.9254], ["Si", 0.6305, 0.419, 0.8343], ["Si", 0.7518, 0.3011, 0.6443], ["O", 0.9865, 0.6205, 0.6204], ["O", 0.1756, 0.2078, 0.7663], ["O", 0.3678, 0.5218, 0.8624], ["O", 0.9229, 0.9364, 0.6763], ["O", 0.8017, 0.21, 0.7845], ["O", 0.1685, 0.1593, 0.9173], ["N", 0.9147, 0.5028, 0.7951], ["Si", 0.6695, 0.8869, 0.7309], ["Si", 0.1578, 0.0832, 0.8537], ["Si", 0.9326, 0.0414, 0.7012], ["Si", 0.0915, 0.6281, 0.7915], ["O", 0.2384, 0.4387, 0.6744], ["O", 0.6862, 0.1541, 0.6598], ["O", 0.3016, 0.6295, 0.6328], ["Si", 0.2463, 0.5096, 0.945], ["O", 0.3271, 0.0107, 0.9153], ["Si", 0.596, 0.9547, 0.8793], ["O", 0.7608, 0.8622, 0.821], ["Si", 0.1864, 0.9418, 0.804], ["N", 0.4478, 0.6807, 0.813], ["O", 0.9625, 0.2959, 0.9311], ["N", 0.1383, 0.7705, 0.8148], ["O", 0.8959, 0.69, 0.9627], ["O", 0.4835, 0.0098, 0.8752], ["Si", 0.1854, 0.161, 0.6405], ["N", 0.2494, 0.3653, 0.9571], ["Si", 0.8326, 0.5124, 0.8838], ["O", 0.1845, 0.5539, 0.7918], ["O", 0.1677, 0.549, 0.9696], ["O", 0.5039, 0.8264, 0.7244], ["O", 0.5179, 0.4781, 0.6283], ["Si", 0.3292, 0.334, 0.7539], ["Si", 0.972, 0.5993, 0.6544], ["O", 0.9195, 0.4514, 0.8997], ["O", 0.6196, 0.3024, 0.6256], ["Si", 0.0648, 0.0499, 0.7599], ["O", 0.9607, 0.629, 0.8625], ["Si", 0.3013, 0.2651, 0.938], ["N", 0.7513, 0.0704, 0.8699], ["O", 0.1391, 0.9401, 0.7658], ["O", 0.9487, 0.1295, 0.8296], ["Si", 0.3873, 0.8323, 0.7043], ["O", 0.9335, 0.9893, 0.7806], ["O", 0.0137, 0.0204, 0.7279], ["Si", 0.3244, 0.0098, 0.9495], ["O", 0.0764, 0.5479, 0.6647], ["O", 0.3057, 0.6837, 0.6894], ["O", 0.3574, 0.4906, 0.7637], ["O", 0.6034, 0.9725, 0.8092], ["O", 0.6765, 0.8257, 0.9581], ["Si", 0.9533, 0.8591, 0.6504], ["O", 0.4724, 0.3716, 0.8403], ["O", 0.0254, 0.2086, 0.6951], ["O", 0.2814, 0.405, 0.8132], ["N", 0.1726, 0.8759, 0.9628], ["Si", 0.5934, 0.5088, 0.9258], ["O", 0.7124, 0.4113, 0.8612], ["N", 0.4661, 0.9948, 0.9611], ["O", 0.0156, 0.299, 0.8756], ["Si", 0.6573, 0.0611, 0.7805], ["Si", 0.3797, 0.6614, 0.8481], ["O", 0.4042, 0.654, 0.9472], ["O", 0.5448, 0.1023, 0.7686], ["O", 0.3485, 0.0681, 0.8018], ["Si", 0.1968, 0.3002, 0.6924], ["O", 0.8782, 0.0044, 0.9172], ["Si", 0.1269, 0.8147, 0.7403], ["N", 0.0776, 0.994, 0.6299], ["Si", 0.0272, 0.0165, 0.9083], ["Si", 0.4831, 0.1965, 0.7827], ["O", 0.4395, 0.3715, 0.9179], ["Si", 0.7696, 0.5217, 0.7913], ["Si", 0.8196, 0.3301, 0.8061], ["O", 0.3488, 0.2028, 0.6279], ["O", 0.7288, 0.7798, 0.7346], ["Si", 0.5667, 0.9915, 0.6503], ["N", 0.8088, 0.4536, 0.6633], ["O", 0.2666, 0.8623, 0.7204], ["O", 0.779, 0.6113, 0.7646], ["O", 0.8186, 0.3581, 0.9687], ["N", 0.341, 0.1667, 0.9596], ["N", 0.0851, 0.9925, 0.8223], ["N", 0.963, 0.9647, 0.9651], ["Si", 0.5984, 0.0282, 0.9396], ["O", 0.5931, 0.6511, 0.9145], ["O", 0.9949, 0.7488, 0.6654], ["Si", 0.8146, 0.2521, 0.9449], ["O", 0.2188, 0.6361, 0.8503], ["O", 0.184, 0.501, 0.9132], ["O", 0.6442, 0.9173, 0.6342], ["O", 0.1179, 0.6955, 0.7603], ["O", 0.4777, 0.9408, 0.6796], ["O", 0.1441, 0.2685, 0.6269], ["Si", 0.5998, 0.8363, 0.8241], ["Si", 0.9233, 0.9873, 0.8152], ["N", 0.6523, 0.3314, 0.804], ["N", 0.7146, 0.559, 0.7097], ["Si", 0.8864, 0.1906, 0.8544], ["O", 0.2975, 0.0792, 0.8621], ["O", 0.2889, 0.3314, 0.7202], ["O", 0.4619, 0.0009, 0.6278], ["O", 0.7177, 0.5727, 0.8187], ["O", 0.2267, 0.1939, 0.6732], ["N", 0.5739, 0.8997, 0.9158], ["O", 0.5971, 0.509, 0.9602], ["O", 0.8618, 0.3144, 0.6208], ["O", 0.9732, 0.7648, 0.7276], ["O", 0.8268, 0.7656, 0.6284], ["O", 0.0184, 0.8717, 0.9185], ["Si", 0.7994, 0.6805, 0.7332], ["O", 0.7326, 0.5261, 0.9081], ["Si", 0.0254, 0.3895, 0.9027], ["N", 0.529, 0.809, 0.8577], ["Si", 0.2358, 0.576, 0.6637], ["Si", 0.6887, 0.4596, 0.6845], ["O", 0.211, 0.2462, 0.8556], ["O", 0.8676, 0.309, 0.8361], ["Si", 0.3323, 0.9836, 0.8825], ["N", 0.4505, 0.2964, 0.763], ["N", 0.7681, 0.0876, 0.9605], ["O", 0.0263, 0.0057, 0.8745]]}, "definitions": "The barrier for holes is the channel's valence edge less the insulator's, and that for electrons is the insulator's conduction edge less the channel's. By our own rule, the glass's valence edge passes over one filled level for every 20 anions, which in oxides usually puts it 0.2 to 0.7 eV under the highest, and with nitrogen can put it further. Its conduction edge passes over up to as many empty levels that are spread over fewer than ten atoms.", "run_times": ["r²SCAN and HSE06 on the channel's crystal (4 atoms): 11 s on 16 vCPUs (Intel Xeon).", "melt, quench and vibrations of the glass with PET-MAD, 6 runs (121 atoms): 1,526 to 1,768 s each on 4 vCPUs (Intel Xeon).", "r²SCAN relaxation of the glass in the DFT code, 6 runs (121 atoms): 119 to 493 s each on 16 vCPUs (AMD EPYC, Intel Xeon).", "levels of the glass in the DFT code, once with HSE06 and twice with dielectric-dependent PBE0, 6 runs (121 atoms): 172 to 542 s each on 16 vCPUs (AMD EPYC, Intel Xeon).", "melt and quench of the insulator on the channel with PET-MAD, 10 runs (303 atoms): 851 to 1,720 s each on 16 vCPUs (AMD EPYC, Intel Xeon).", "r²SCAN relaxation of the stack in the DFT code, 10 runs (393 atoms): 358 to 1,155 s each on 16 vCPUs (AMD EPYC, Intel Xeon)."]}